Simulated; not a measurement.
{"formula": "YB3O6", "space_group": "Ibam", "property": "point defect", "of": {"defect": "Si on B's site", "site": ["B", "8j", 0.1199, 0.3142, 0]}, "method": {"name": "HSE06 supercell at one k-point, with the atoms held where r²SCAN left them after a search in PBEsol, and corrected for its size", "program": "VASP 6.6.1, with our DFT code for the band gap and the permittivities, and pydefect 0.10.1 for the correction"}, "notes": ["Only the nearest neighbours are listed, so longer bonds may be left out.", "The remaining notes are on the crystal's structure and ground state.", "The gap in r²SCAN is typically 20 to 30% too narrow, by our tests."], "caution": "Some of these results are doubtful; see the notes after them.", "values": {"host_band_gap_eV": 6.93, "stable_charges": [1, -1], "transition_levels": [{"charges": "+1/-1", "above_valence_band_eV": 4.53, "below_conduction_band_eV": 2.4}]}, "structure": {"cell": {"a": 6.062, "b": 8.327, "c": 7.759}, "sites": [["Y", "4a", 0, 0, 0.25], ["B", "4b", 0.5, 0, 0.25], ["B", "8j", 0.1199, 0.3142, 0], ["O", "8j", 0.0664, 0.1588, 0], ["O", "16k", 0.1529, 0.3997, 0.1519]], "relaxed_in": "r²SCAN", "starting_structure": "a calculated one from the Materials Project"}, "ground_state": {"method": "r²SCAN", "program": "our DFT code", "energy_above_hull_meV_per_atom": 0, "magnetic_order": "none"}, "notes_on_the_results": {"notes": ["Charges from +1 to −1 were calculated, in a supercell of 80 atoms whose images lie 9.8 Å apart. There, at one mean-value k-point, away from Γ, VASP relaxed ten defect structures with PBEsol, and then, with r²SCAN, the best at each charge that the defect held. A relaxation stops, often at its first step in the second functional, once it is predicted to gain under 4 meV more in the first or 8 meV in the second, and that gain is counted. One that runs out of steps may have up to 50 meV left. The size correction (after Kumagai and Oba) uses a static permittivity of 7.4 to 8.9 by axis. Of two sites it is on the one that is lowest at a charge of +1, by 0.38 eV in PBEsol. Its other charges were started only there, and on another site its levels may differ.", "VASP then ran HSE06 on three of the defect's structures and on the perfect cell, with the atoms held. Those are the states that were stable in r²SCAN or might become so, and the hybrid hasn't tested any other charge. The valence-band top is the perfect cell's highest level, moved by r²SCAN's step from its k-point to the true top, and the gap of 6.9 eV is HSE06's by our DFT code.", "As the Fermi level rises through the gap, the defect's charge goes from +1 to −1. (+1/−1) lies 4.53 eV above the valence-band top and 2.40 eV below the conduction-band bottom. It takes more than one electron at once (negative U), and there the charge 0 lies 0.95 eV higher.", "Counting from the valence-band top, the study from r²SCAN's energies, in the same gap, has (+1/−1) at 4.47 eV.", "At a charge of +1, it has 4 O at 1.57 to 1.68 Å, where B had 3 O at 1.33 to 1.39 Å, and lies 0.5 Å off the site. At a charge of −1, it has 3 O at 1.61 to 1.66 Å, where B had 3 O at 1.33 to 1.39 Å, and lies 0.7 Å off the site.", "HSE06 often makes so wide a gap too narrow, by a few tenths of an eV or, in the widest, by over 2 eV, so levels may lie further from one edge or both than is given, and one just inside the true gap may be missed.", "Another form of this crystal is 1 meV per atom lower, so this one may be unstable to a distortion that this supercell can't hold.", "The remaining notes are on the crystal's structure and ground state.", "The crystal's relaxation began in space group C2/c with 20 atoms in the primitive cell, and ended within 0.03 Å of the higher symmetry of space group Ibam."], "on_the_method": {"known_error": "Twenty donors' levels were 0.13 eV from measured ones on average, but the eight deeper than 0.1 eV were 0.3 off and the worst 1.2."}}, "run_times": {"this_property": ["Our DFT code, r²SCAN single point (20 atoms, 45 k-points): 13 s on 4 vCPUs (Intel Xeon).", "Our DFT code, r²SCAN single point (20 atoms, 6×6×6 k-mesh): 7 s on 16 vCPUs (AMD EPYC).", "Our DFT code, HSE06 single point with band energies (20 atoms, 3×3×3 k-mesh, bands at 1 k-point): 21 s on 16 vCPUs (AMD EPYC).", "Our DFT code, r²SCAN single point with band energies (20 atoms, 100 k-points, bands at 4 k-points): 10 s on 4 vCPUs (Intel Xeon).", "Our DFT code, r²SCAN DFPT Γ-point phonons, permittivity and Born charges with their ground state (20 atoms, 45 k-points, further k-points of its own for the field's response): 19 s on 16 vCPUs (AMD EPYC).", "pydefect, finite-size charge corrections, 11 runs: 2 to 3 s each on 4 vCPUs, summing to 25 s.", "Its runs, timed or not, include those on the perfect crystal, and the semilocal search for the defect's structures."]}}